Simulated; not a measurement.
{"formula": "ZrGeSb", "space_group": "P4/nmm", "property": "Bader charges", "method": {"name": "r²SCAN, with Bader's analysis of the density", "program": "our DFT code", "known_error": "In our tests on over 100 crystals, our DFT code's and VASP's mean charges of an element differed by 0.01 e in the median, and by about 0.3 e at most, in perchlorates, where our DFT code's match a calculation with all the electrons."}, "notes": ["A Bader charge is not an oxidation state: in a salt it's usually smaller, and in an alloy it also counts how the atoms share the space.", "Our own script averages the atoms' charges, and gives any maximum of the density on a bond between two like atoms of a non-metal or metalloid to those atoms.", "Electrons between the atoms, as in an electride, count as an atom's unless the density has a maximum there.", "The values leave out spin–orbit coupling."], "structure": {"origin_choice": 2, "cell": {"a": 3.826, "c": 8.687}, "sites": [["Zr", "2c", 0.25, 0.25, 0.2496], ["Ge", "2a", 0.75, 0.25, 0], ["Sb", "2c", 0.25, 0.25, 0.6113]], "relaxed_in": "r²SCAN", "starting_structure": "a calculated one from the Materials Project"}, "values": {"mean_charges_e": {"Zr": 1.47, "Ge": -0.63, "Sb": -0.83}, "mean_basin_volumes_Å3": {"Zr": 14.9, "Ge": 20.8, "Sb": 27.9}}, "ground_state": {"method": "r²SCAN", "program": "our DFT code", "energy_above_hull_meV_per_atom": 0, "magnetic_order": "none"}, "run_times": {"this_property": ["Our DFT code, r²SCAN single point with Bader charges (6 atoms, 648 k-points): 8 s on 4 vCPUs (AMD EPYC)."]}}